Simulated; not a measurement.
{"formula": "Zn2MnCl6", "space_group": "C2/c", "property": "Bader charges", "method": {"name": "r²SCAN+U+rVV10 (U = 1.7 eV on Mn), with Bader's analysis of the density", "program": "our DFT code", "known_error": "In our tests on over 100 crystals, our DFT code's and VASP's mean charges of an element differed by 0.01 e in the median, and by about 0.3 e at most, in perchlorates, where our DFT code's match a calculation with all the electrons."}, "notes": ["Sites are numbered by element in the order of the structure's list, and are given only where an element's atoms differ by 0.05 e or more.", "A Bader charge is not an oxidation state: in a salt it's usually smaller, and in an alloy it also counts how the atoms share the space.", "Our own script averages the atoms' charges, and gives any maximum of the density on a bond between two like atoms of a non-metal or metalloid to those atoms.", "The remaining notes are on the crystal's structure and ground state.", "In our tests on five chlorides and bromides, the gap in r²SCAN with a U was up to 1.5 eV too narrow.", "r²SCAN+U+rVV10 can choose the wrong magnetic order, or give one to a crystal that really has none."], "caution": "The crystal's structure or ground state is in some doubt; see the notes after the results.", "structure": {"cell": {"a": 11.993, "b": 10.929, "c": 6.439, "beta": 100.22}, "sites": [["Zn", "8f", 0.188, 0.0832, 0.3145], ["Mn", "4e", 0, 0.3949, 0.25], ["Cl", "8f", 0.1158, 0.4221, 0.6224], ["Cl", "8f", 0.1285, 0.2503, 0.1241], ["Cl", "8f", 0.1257, 0.0863, 0.6255]], "relaxed_in": "r²SCAN+U+rVV10 (U = 1.7 eV on Mn)", "starting_structure": "a calculated one from the Alexandria database"}, "values": {"mean_charges_e": {"Zn": 1.18, "Mn": 1.47, "Cl": -0.64}, "charges_of_unlike_sites_e": {"Cl1": -0.68, "Cl2": -0.65, "Cl3": -0.58}, "mean_basin_volumes_Å3": {"Zn": 12.4, "Mn": 11.5, "Cl": 28.5}}, "ground_state": {"method": "r²SCAN+U+rVV10", "program": "our DFT code", "energy_above_hull_meV_per_atom": 19, "magnetic_order": "antiferromagnetic"}, "notes_on_the_results": {"notes": ["The remaining notes are on the crystal's structure and ground state.", "The crystal's relaxation moved far from the starting structure."]}, "run_times": {"this_property": ["Our DFT code, r²SCAN+U+rVV10 single point with Bader charges (36 atoms, 48 k-points, spin-polarised): 58 s on 16 vCPUs (AMD EPYC)."]}}